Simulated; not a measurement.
{"material": "amorphous Ge₄₁Te₅₉", "family": "selector and phase-change alloys", "design": {"base": "Ge", "second": "Te", "second_percent": 59, "third": null, "third_percent": 0, "fourth": null, "fourth_percent": 0}, "nominal_atomic_percent": {"Ge": 41.0, "Te": 59.0}, "method": "One cell of this glass, which learned potentials quenched from the melt and DFT then relaxed. One cell's values scatter about the glass's. The melts were cooled under a load, which was chosen to bring six trial glasses near their measured densities. So fast a quench leaves more disorder than a real glass has, and the composition may really crystallise or unmix. VASP then calculated the cells in r²SCAN+rVV10 at one k-point, without spin. A cell counts as relaxed if no force is over 0.15 eV/Å. A learned potential proposes how the ions follow a strain or a field, and directions in which it slides are pinned. That can leave one cell's modulus a fifth too high. The moduli are Voigt's averages, an upper bound. Neighbours are counted within 0.4 Å of the sum of their covalent radii but not across four-membered rings, and their means are over the atoms. The mean bond length averages each kind of bond's median. The formation energy is from the elements' crystals and molecules, whose runs had their own cutoff and k-meshes, with no correction. The electrons' responses are plain r²SCAN's. The spectrum is of independent electrons on a finer mesh, with the empty bands raised by HSE06's shift. Tauc's line is fitted where α is 100,000 to 400,000 per cm. The index is at 1550 nm, from that spectrum alone. The index leaves out the defects' absorption, below the Tauc gap or under 0.25 eV in r²SCAN. A nearly gapless cell's index can be a fifth from the others'.", "check_against_measurements": {"summary": "Against measurements on chalcogenide films and glasses, this method's mean error, and its root-mean-square error in a change, were: density 3% low and 4% (32 cases, and 1 with no value); Young's modulus 14% low and 20% (32 cases); index 7% high and 11% (18 cases); dielectric constant κ 4% high and 24% (8 cases, and 2 with no value); Tauc gap 22% low and 29% (27 cases). Over amorphous materials of all sorts, they were 1% high and 2% for 50 bond lengths, and 1% high and 13% for 53 coordination numbers. Between like materials the Tauc gap did no better than predicting no change. There were too few cases to judge dielectric constant κ. No formation energy or thermal conductivity was compared.", "properties": {"density": {"bar": "met", "least_change_taken_as_resolved": "10%"}, "Young's modulus": {"bar": "missed, with an error in a change of 20%, against a bar of 13% and 44% for predicting no change", "least_change_taken_as_resolved": "22%"}, "refractive index": {"bar": "missed, with an error in a change of 11%, against a bar of 3.5% and 22% for predicting no change", "least_change_taken_as_resolved": "13%"}, "mean bond length": {"bar": "missed, with an error in a change of 2.7% among films, against a bar of 2% and 22% for predicting no change", "least_change_taken_as_resolved": "4%"}, "mean coordination number": {"bar": "missed, with an error in a change of 13% (15% among films), against a bar of 10% and 69% for predicting no change", "least_change_taken_as_resolved": "17%"}}, "failed": {"Tauc gap, between like materials": "an error in a change of 29%, against a bar of 9% and 24% for predicting no change"}}, "atoms_in_the_cell": {"Ge": 41, "Te": 59}, "density_g_per_cm3": 5.473, "youngs_modulus_gpa": 25.538, "mean_coordination": 2.8, "mean_bond_length_angstrom": 2.714, "formation_energy_ev_per_atom": 0.065, "refractive_index": 4.47, "tauc_gap_ev": 0.468, "bulk_modulus_gpa": 19.342, "shear_modulus_gpa": 9.976, "hse06_gap_between_levels_at_gamma_ev": 0.628, "failures": ["It gave no response to a field. Its gap in r²SCAN is under 0.25 eV, which is too narrow for a finite field."], "structure_from_the_learned_potential": {"cubic_cell_side_angstrom": 14.605, "positions_angstrom": {"Ge": [[10.836, 7.054, 14.07], [1.815, 7.906, 5.971], [8.247, 0.189, 4.07], [9.121, 4.049, 1.815], [6.642, 9.072, 9.966], [1.818, 10.36, 5.961], [10.748, 3.376, 8.631], [11.031, 1.302, 11.474], [8.712, 11.72, 10.66], [3.252, 9.4, 10.611], [3.756, 13.6, 9.726], [10.47, 5.56, 7.355], [6.87, 12.453, 6.312], [4.925, 11.247, 3.344], [8.46, 7.046, 7.275], [13.226, 14.249, 3.198], [10.797, 11.256, 1.341], [12.68, 8.385, 6.268], [5.632, 1.31, 12.996], [8.872, 4.206, 4.303], [0.677, 2.095, 5.284], [11.761, 0.547, 0.457], [11.492, 10.521, 8.716], [0.165, 1.13, 1.827], [3.362, 11.853, 13.754], [11.523, 7.249, 3.067], [6.959, 10.578, 0.214], [8.536, 14.478, 14.601], [5.123, 5.407, 6.294], [7.623, 4.751, 13.312], [3.734, 3.187, 9.322], [0.632, 9.947, 9.437], [2.648, 2.932, 3.983], [0.441, 6.657, 0.218], [5.544, 1.262, 6.921], [9.456, 14.513, 8.031], [1.534, 5.008, 3.176], [14.49, 2.099, 9.789], [2.266, 2.598, 13.326], [3.207, 9.452, 0.224], [8.049, 8.035, 11.646]], "Te": [[7.114, 5.283, 8.83], [12.136, 9.064, 0.757], [1.365, 12.741, 0.678], [1.51, 7.023, 8.413], [14.496, 14.236, 5.476], [4.635, 7.622, 9.15], [8.612, 10.046, 8.492], [14.548, 13.922, 11.659], [5.273, 12.705, 0.822], [3.832, 7.057, 4.6], [13.939, 3.253, 3.234], [10.967, 12.985, 9.777], [5.49, 3.71, 12.097], [2.867, 0.948, 7.983], [8.475, 11.045, 2.439], [9.991, 2.157, 13.867], [12.944, 9.868, 10.87], [3.297, 7.644, 12.794], [9.129, 5.828, 10.725], [5.416, 14.074, 4.858], [12.394, 3.636, 10.757], [5.773, 10.073, 6.033], [5.366, 10.912, 11.326], [0.503, 7.524, 12.392], [6.032, 1.49, 1.05], [9.184, 6.783, 1.678], [11.309, 4.853, 4.977], [8.887, 2.11, 10.005], [8.351, 2.204, 5.969], [14.294, 7.079, 4.689], [10.747, 12.852, 13.857], [10.532, 8.981, 5.004], [9.685, 9.834, 12.478], [6.498, 7.195, 13.514], [14.342, 11.706, 13.32], [2.475, 4.588, 7.319], [12.26, 7.073, 8.484], [1.21, 8.667, 1.751], [5.094, 3.118, 4.804], [1.623, 3.848, 10.94], [2.205, 11.348, 3.616], [9.371, 12.821, 5.614], [14.325, 1.686, 13.903], [14.174, 3.391, 7.343], [5.32, 8.962, 1.792], [12.774, 5.42, 0.545], [2.339, 4.883, 0.625], [6.855, 13.61, 8.651], [3.352, 0.203, 12.318], [11.908, 1.532, 7.209], [13.874, 10.7, 6.878], [7.42, 6.352, 4.909], [7.4, 14.204, 12.165], [12.797, 11.715, 2.987], [6.483, 4.225, 1.278], [2.719, 0.978, 2.229], [3.624, 11.19, 7.677], [1.087, 12.623, 9.295], [10.949, 0.909, 3.045]]}}, "structure_relaxed_by_dft": {"cubic_cell_side_angstrom": 14.717, "positions_angstrom": {"Ge": [[10.946, 7.116, 14.145], [1.78, 7.89, 5.968], [8.22, 0.329, 4.184], [9.097, 4.096, 1.878], [6.746, 8.987, 10.123], [1.818, 10.366, 5.849], [10.889, 3.351, 8.735], [10.805, 1.243, 11.654], [8.707, 11.755, 10.669], [3.313, 9.545, 10.747], [3.629, 13.622, 9.613], [10.76, 5.598, 7.461], [6.788, 12.674, 6.428], [5.057, 11.396, 3.22], [8.685, 6.993, 7.477], [13.336, 14.254, 3.294], [10.932, 11.362, 1.414], [12.823, 8.483, 6.173], [5.794, 1.252, 12.897], [8.832, 4.327, 4.405], [0.587, 2.118, 5.322], [11.942, 0.741, 0.613], [11.435, 10.688, 8.757], [0.193, 0.994, 1.799], [3.423, 11.867, 13.722], [11.668, 7.336, 3.013], [7.06, 10.629, 0.23], [8.667, 14.621, 0.218], [5.073, 5.546, 6.418], [7.726, 4.706, 13.425], [3.729, 3.148, 9.319], [0.405, 10.056, 9.361], [2.615, 2.941, 4.066], [0.472, 6.701, 0.123], [5.583, 1.415, 7.009], [9.378, 14.685, 8.127], [1.487, 4.991, 3.125], [14.606, 1.952, 9.836], [2.478, 2.534, 13.367], [3.282, 9.497, 0.159], [8.199, 8.125, 11.875]], "Te": [[7.455, 5.465, 9.237], [12.234, 9.148, 0.727], [1.457, 12.82, 0.559], [1.572, 7.063, 8.475], [14.566, 14.34, 5.611], [4.65, 7.748, 9.204], [8.718, 9.82, 8.463], [0.024, 14.011, 11.812], [5.31, 12.774, 0.713], [3.763, 7.023, 4.556], [14.028, 3.182, 3.164], [10.927, 13.136, 9.879], [5.649, 3.693, 12.046], [2.89, 0.918, 7.923], [8.558, 11.223, 2.486], [10.031, 2.281, 14.158], [12.877, 10.005, 10.912], [3.424, 7.648, 12.863], [9.536, 6.02, 11.057], [5.391, 14.319, 4.962], [12.491, 3.428, 10.887], [5.599, 10.322, 6.17], [5.564, 10.906, 11.455], [0.639, 7.575, 12.396], [5.925, 1.492, 0.854], [9.31, 6.817, 1.661], [11.317, 4.945, 4.99], [8.882, 2.267, 10.043], [8.392, 2.339, 6.09], [14.399, 7.032, 4.641], [10.979, 13.137, 14.16], [10.655, 9.089, 4.903], [9.693, 10.107, 12.66], [6.625, 7.179, 13.704], [14.461, 11.72, 13.361], [2.35, 4.578, 7.372], [12.415, 7.32, 8.484], [1.238, 8.713, 1.655], [5.08, 3.245, 4.87], [1.644, 3.727, 11.019], [2.26, 11.478, 3.547], [9.289, 13.009, 5.682], [14.6, 1.768, 13.983], [14.224, 3.385, 7.449], [5.368, 9.049, 1.823], [12.904, 5.44, 0.414], [2.361, 4.913, 0.587], [6.783, 13.752, 8.795], [3.49, 0.103, 12.251], [11.981, 1.486, 7.269], [14.033, 10.807, 6.816], [7.465, 6.517, 5.183], [7.833, 14.345, 12.352], [12.974, 11.706, 3.062], [6.456, 4.217, 1.231], [2.682, 0.795, 2.567], [3.468, 11.274, 7.735], [0.825, 12.8, 9.315], [11.035, 0.83, 3.202]]}}, "run_times": ["melt and quench on a learned NEP in LAMMPS, and an anneal on PET-MAD-S 1.6, 6 runs (100 atoms): 1,029 to 1,489 s each on 4 vCPUs (AMD EPYC).", "r²SCAN+rVV10 relaxation in VASP, 5 runs (100 atoms): 427 to 947 s each on 16 vCPUs (AMD EPYC).", "r²SCAN response to a field in VASP, 2 runs (100 atoms): 2,420 to 4,039 s each on 16 vCPUs (AMD EPYC, Intel Xeon).", "r²SCAN+rVV10 force constants in VASP, 2 runs (100 atoms): 514 to 825 s each on 16 vCPUs (AMD EPYC).", "r²SCAN+rVV10 elastic constants in VASP, 5 runs (100 atoms): 837 to 1,385 s each on 16 vCPUs (AMD EPYC, Intel Xeon).", "HSE06 levels in VASP, 3 runs (100 atoms): 156 to 191 s each on 16 vCPUs (AMD EPYC, Intel Xeon).", "r²SCAN optical spectrum in VASP, 3 runs (100 atoms): 464 to 550 s each on 16 vCPUs (AMD EPYC, Intel Xeon).", "r²SCAN response to a field in VASP, with no result: 56 s on 16 vCPUs (Intel Xeon)."]}